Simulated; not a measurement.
{"formula": "Ta6O13(TeO3)2", "space_group": "P6_3/m", "property": "point defect", "of": {"defect": "F on O's site", "site": ["O", "12i", 0.0007, 0.7536, 0.1567]}, "method": {"name": "r²SCAN+rVV10 supercell at one k-point, searched from several starting structures in PBEsol, corrected for its size, and set against HSE06's band edges", "program": "VASP 6.6.1, with our DFT code for the band edges and the permittivity, and pydefect 0.10.1 for the correction"}, "notes": ["Charges from +1 to −1 were calculated, in a supercell of 162 atoms whose images lie 10.8 Å apart. There, at one mean-value k-point, away from Γ, VASP relaxed twelve defect structures with PBEsol, and then, with r²SCAN+rVV10, the best at each charge that the defect held. A relaxation stops, often at its first step in the second functional, once it is predicted to gain under 4 meV more in the first or 8 meV in the second, and that gain is counted. One that runs out of steps may have up to 50 meV left. The size correction (after Kumagai and Oba) uses a static permittivity of 25 to 31 by axis. Of three sites it is on the one that is lowest at a charge of +1, by 0.16 and 0.40 eV in PBEsol. Its other charges were started only there, and on another site its levels may differ. Of the five sites that O has, only three were calculated.", "Only the nearest neighbours are listed, so longer bonds may be left out. In such a compound of Ta, HSE06's gap may be too wide as well as too narrow, and the levels' depths err with it. The edges' error also passes into the formation energies of charged states, and of those with a shallow or localised carrier.", "The remaining notes are on the crystal's structure and ground state.", "In a wide-gap oxide of Ti, V, Nb, Ta, Mo or W, the gap in r²SCAN+rVV10 is typically 0 to 15% below the measured edge of absorption, by our tests."], "caution": "Some of these results are doubtful; see the notes after them.", "structure": {"cell": {"a": 6.228, "c": 20.575}, "sites": [["Ta", "12i", 0.0015, 0.3615, 0.1588], ["Te", "4f", "1/3", "2/3", 0.5123], ["O", "4f", "1/3", "2/3", 0.1384], ["O", "4f", "1/3", "2/3", 0.6672], ["O", "6h", 0.036, 0.415, 0.25], ["O", "12i", 0.0007, 0.7536, 0.1567], ["O", "12i", 0.057, 0.6324, 0.561]], "relaxed_in": "r²SCAN+rVV10", "starting_structure": "a guess, made by putting other elements into another crystal's structure, and relaxing or resizing it with learned potentials"}, "values": {"host_band_gap_eV": 4.33, "stable_charges": [1, 0], "further_charges_may_be_stable": true, "transition_levels": [{"charges": "+1/0", "above_valence_band_eV": null, "below_conduction_band_eV": null}], "formation_energy_with_fermi_level_at_valence_band_top_eV": {"+1": -2.1, "0": null}, "formation_energy_with_fermi_level_in_mid_gap_eV": 0.07, "growth_for_these_energies": {"favours_the_defect": "most", "chemical_potentials_from_elements_at_0_K_eV": {"F": -3.09, "O": -1.7}, "in_equilibrium_with": ["elemental Te", "solid Ta₂Te₄O₁₃ (structure by analogy)", "solid Ta₃O₇F from the Materials Project"]}}, "ground_state": {"method": "r²SCAN+rVV10", "program": "our DFT code", "energy_above_hull_meV_per_atom": 0, "magnetic_order": "none"}, "notes_on_the_results": {"notes": ["Aligned by the mean electrostatic potential, HSE06's valence-band top lies 0.56 eV below r²SCAN+rVV10's, and its conduction-band bottom 0.33 eV above r²SCAN+rVV10's, whose gap is 3.44 eV with the supercell's settings. These values leave out spin–orbit coupling, which narrows the ground state's gap by 0.05 eV. Unless it is said below, a deep level stays put while those edges move, so its depth changes by that edge's shift.", "The level (+1/0) isn't settled: at a charge of 0, the search for a trapped electron found only one that has at most a quarter of its orbital on any one atom, and whose depth this method can't give. It isn't known whether the defect can turn negative.", "At a charge of +1, it has 2 Ta at 2.10 to 2.13 Å and 3 O at 2.41 to 2.53 Å, where O had 2 Ta at 1.99 Å and 3 O at 2.40 to 2.66 Å.", "At a charge of −1 the extra electrons spread widely from each of the search's usual starting structures that settled in PBEsol, whose conduction band lies too low. So four distorted starting structures were relaxed again at a k-point where that band lies 0.06 eV higher. None gave a settled structure with those electrons localised in the gap. A DX centre isn't ruled out.", "These further numbers aren't settled. A state at a charge of 0 isn't counted, since a carrier might trap itself more deeply. If it is counted, then by r²SCAN+rVV10's own states, at +1 and 0, (+1/0) lies 0.10 eV below the conduction-band bottom. A carrier in a wide orbital is counted from its band edge there, and moves with it from r²SCAN to HSE06. The energy of an electron in a wide orbital depends on the cell. At its one k-point, the perfect crystal's lowest empty level lies 0.05 eV above the conduction-band bottom. At a charge of 0 the search for a trapped electron found one that is bound by 0.41 eV, but only 15% of it lies on its leading atom. The distortion that traps the electron costs 0.32 eV, so that its light would peak at 3.61 eV.", "These numbers aren't settled, and are only for information. With the Fermi level at the valence-band top, the formation energy came out at 2.21 eV or less at a charge of 0. A bound isn't a run's energy, but that of the next charge with a weakly bound carrier added.", "F₂ and O₂ are taken as no richer than at 1000 K and 1 bar, and all else is at 0 K. With the Fermi level less than 2.10 eV above the valence-band top its energy is below zero, so it would form until it had pushed the Fermi level back."], "on_the_method": {"known_error": "Twenty donors' levels were 0.15 eV from measured ones on average, but the seven deeper than 0.1 eV were 0.4 off and the worst 1.4; formation energies were 0.5 eV off for Schottky and Frenkel pairs, nearly all in halides, and a like calculation of neutral oxygen vacancies was 0.8 eV off."}}, "run_times": {"this_property": ["Our DFT code, r²SCAN single point, 2 runs (54 atoms): 13 s (32 k-points) and 17 s (72 k-points) on 16 vCPUs.", "Our DFT code, r²SCAN single point with band energies, 4 runs (54 atoms): from 15 s (50 k-points, bands at 4 k-points) to 25 s (32 k-points, bands at 25 k-points) on 16 vCPUs (AMD EPYC), summing to 86 s.", "Our DFT code, HSE06 single point with band energies (54 atoms, 9 k-points, bands at 3 k-points): 2.7 min on 32 vCPUs (AMD EPYC).", "Our DFT code, r²SCAN DFPT Γ-point phonons, permittivity and Born charges with their ground state (54 atoms, 32 k-points, further k-points of its own for the field's response): 5.2 min on 16 vCPUs (AMD EPYC).", "pydefect, finite-size charge corrections, 16 runs: 2 to 7 s each on 4 vCPUs, summing to 50 s.", "Its runs, timed or not, include those on the perfect crystal, and any on an element, but not those behind its hull of competing phases."]}}